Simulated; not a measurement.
{"formula": "Ba2GaSe4", "space_group": "P2_1/c", "property": "the gap in a hybrid made for molecules, with unscreened exchange at long range", "method": {"name": "a long-range corrected hybrid, starting from the crystal as relaxed in r²SCAN+rVV10", "program": "dft", "settings": {"hybrid": "LC-wPBE"}, "run_in": "LC-ωPBE", "as_run": ["The DFT code calculated the crystal as relaxed in r²SCAN+rVV10, with no atom moved, in LC-ωPBE, which has no exact exchange at short range and 100% at long range, on PBE."], "in_general": "CAM-B3LYP (Yanai et al., 2004) and LC-ωPBE (Vydrov and Scuseria, 2006) lack a crystal's screening. Spin–orbit coupling and zero-point motion are left out. Allowing for those, in our tests CAM-B3LYP's gaps were 1 to 3 eV too wide in semiconductors and main-group oxides, and LC-ωPBE's 4 to 5, reaching 5 and 7 with partly filled d shells. CAM-B3LYP was within about 1 eV in alkali halides and alkaline-earth fluorides. The DFT code gives the levels and the moments. Our own scripts find the band edges, taking levels between the k-mesh's points from a like hybrid of shorter range."}, "notes": ["The DFT code calculated the crystal as relaxed in r²SCAN+rVV10, with no atom moved, in LC-ωPBE, which has no exact exchange at short range and 100% at long range, on PBE."], "structure": {"cell": {"a": 13.229, "b": 6.438, "c": 20.62, "beta": 104.36}, "sites": [["Ba", "4e", 0.0264, 0.2316, 0.1873], ["Ba", "4e", 0.1188, 0.2373, 0.4621], ["Ba", "4e", 0.3534, 0.7437, 0.451], ["Ba", "4e", 0.3929, 0.2353, 0.2839], ["Ga", "4e", 0.1964, 0.6826, 0.6], ["Ga", "4e", 0.3858, 0.1767, 0.5982], ["Se", "4e", 0.0809, 0.7264, 0.1653], ["Se", "4e", 0.1092, 0.7355, 0.4823], ["Se", "4e", 0.1868, 0.049, 0.3255], ["Se", "4e", 0.1879, 0.0795, 0.8248], ["Se", "4e", 0.2289, 0.1893, 0.1261], ["Se", "4e", 0.3727, 0.6953, 0.1161], ["Se", "4e", 0.3844, 0.2461, 0.4852], ["Se", "4e", 0.4571, 0.7354, 0.3214]], "relaxed_in": "r²SCAN+rVV10", "starting_structure": "a calculated one from the Materials Project"}, "values": {"band_gap_by_LC-ωPBE_in_eV": 6.71}, "notes_on_the_results": {"notes": ["Band gap (LC-ωPBE): 6.71 eV, direct, at the zone-boundary point k = (0, 0.5, 0). r²SCAN+rVV10's own gap is 1.29 eV, and direct. Here k is in the reciprocal axes of the conventional cell."]}, "run_times": {"this_calculation": ["LC-ωPBE single point (56 atoms, 4 k-points): 14 min on 32 vCPUs (AMD EPYC).", "The DFT code, double-range-separated hybrid single point with band energies (56 atoms, 4 k-points, bands at 1 k-point): 22 min on 32 vCPUs (AMD EPYC).", "Together these used 19 vCPU-hours."]}}